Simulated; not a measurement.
{"formula": "NbOICl2", "space_group": "C2", "property": "refractive index and optical absorption", "method": {"name": "r²SCAN+rVV10 by independent particles, moved to HSE06's gap, without excitons, local fields, phonons or spin–orbit coupling", "program": "dft", "known_error": "In our tests on 54 crystals with direct gaps over 1.2 eV, it missed the refractive index measured below the gap by 3% on average, while Abbe numbers were about a quarter too high, and absorption near the edge was often only half the measured."}, "notes": ["Local fields would lower the index and the absorption most for light polarised perpendicular to its chains. If p, d or f levels of I form a band edge, spin–orbit coupling mixes them, which can brighten a weak or forbidden transition, though not one that parity forbids, and can shrink the spread between polarisations.", "The onsets share the error of HSE06's gap. In our tests on 25 oxides of early transition metals to which it gave 2 to 4 eV, HSE06 missed the measured gap, mostly an edge of absorption, by 0.4 eV on average, and was usually too wide.", "Coordinates of k are in the reciprocal axes of the conventional cell.", "The remaining notes are on the crystal's structure and ground state.", "The gap of a halide in r²SCAN+rVV10 is typically 25 to 35% too narrow, by our tests."], "caution": "Some of these results are doubtful; see the notes after them.", "values": {"refractive_index_at_long_wavelengths": 2.37, "electronic_permittivity": 5.63, "refractive_index_at_589_nm": 2.82, "refractive_index_at_589_nm_by_polarisation": {"perpendicular to the bc plane": 2.38, "along b": 2.72, "along c": 3.28}, "birefringence_at_long_wavelengths": 0.391, "birefringence_at_589_nm": 0.903, "abbe_number": null, "onset_of_direct_absorption_at_1_per_μm_eV": 2.1, "onset_above_band_gap_eV": 0.07, "onset_of_direct_absorption_at_10_per_μm_eV": 2.47, "direct_absorption_at_589_nm_per_μm": 1.1, "efficiency_of_an_ideal_solar_cell_0.5_μm_thick_by_direct_absorption_percent": 19.3}, "structure": {"cell": {"a": 13.025, "b": 3.875, "c": 11.368, "beta": 116.31}, "sites": [["Nb", "4c", 0.1145, 0, 0.183], ["O", "4c", 0.1032, 0.5372, 0.1702], ["I", "4c", 0.0968, 0.0426, 0.4061], ["Cl", "4c", 0.1011, 0.0499, 0.9522], ["Cl", "4c", 0.1905, 0.5442, 0.7378]], "relaxed_in": "r²SCAN+rVV10", "starting_structure": "a calculated one from the Open Quantum Materials Database"}, "ground_state": {"method": "r²SCAN+rVV10", "program": "dft", "energy_above_hull_meV_per_atom": 0, "magnetic_order": "none"}, "notes_on_the_results": {"notes": ["Every transition is moved up by 0.55 eV, which makes the least direct gap 2.05 eV, as in HSE06. That is also its band gap, to within 0.02 eV.", "The transition across r²SCAN+rVV10's least direct gap, at the zone-boundary point k = (1, 0, 0), is forbidden or nearly so: its Kane energy 2|p|²/m is under 0.01 eV. No transition at that point up to 3.0 eV higher has a mean Kane energy of 1 eV.", "Some polarisation reaches 1 per μm at 2.08 eV, and at 2.59 eV all of them do, a spread of 0.52 eV. The first polarisation lies at 8° from c and the last nearly perpendicular to the bc plane, 85° apart.", "Up to 9 eV, the mean ε₂, smoothed by 0.1 eV, has peaks of 7.9 at 2.8 eV, 4.1 at 3.7 eV, 5.3 at 4.8 eV and 5.4 at 6.0 eV.", "Light of 589 nm lies above the direct gap, so the index there is the real part of a complex one, which we haven't tested and which can change fast with the wavelength. The mean index rises by 0.5773 from 656 to 486 nm, for an Abbe number of 3.2, which doesn't count, since the crystal absorbs at or near those wavelengths.", "Sunlight (AM1.5G) offers 14.0 mA/cm² above the band gap of 2.03 eV, of which a film 500 nm thick on a mirror, with no reflection at its front, absorbs 12.2. With only the radiative loss of a perfect absorber with that gap, a film's efficiency would be 19.3%.", "Spin–orbit coupling, which is left out, narrows the least direct gap by 0.13 eV, and may move the onsets by as much."]}, "run_times": {"this_property": ["HSE06 single point with band energies (10 atoms, 81 k-points, bands at 5 k-points): 34 s on 16 vCPUs (Intel Xeon).", "r²SCAN+rVV10 single point with independent-particle optics (10 atoms, 80 k-points, 40-point k-mesh for the optics, 107 bands, k·p interpolation between the k-points): 79 s on 4 vCPUs (Intel Xeon).", "r²SCAN+rVV10 single point with independent-particle optics (10 atoms, 80 k-points, 1 k-point for the optics, 26 empty bands): 64 s on 4 vCPUs (Intel Xeon).", "Together these used 19 vCPU-minutes."]}}